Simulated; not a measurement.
{"formula": "La2Cu4AgGa3", "space_group": "P-4m2", "property": "Bader charges", "method": {"name": "r²SCAN, with Bader's analysis of the density", "program": "our DFT code", "known_error": "In our tests on over 100 crystals, our DFT code's and VASP's mean charges of an element differed by 0.01 e in the median, and by about 0.3 e at most, in perchlorates, where our DFT code's match a calculation with all the electrons."}, "notes": ["Sites are numbered by element in the order of the structure's list, and are given only where an element's atoms differ by 0.05 e or more.", "A Bader charge is not an oxidation state: in a salt it's usually smaller, and in an alloy it also counts how the atoms share the space.", "Our own script averages the atoms' charges, and gives any maximum of the density on a bond between two like atoms of a non-metal or metalloid to those atoms.", "Electrons between the atoms, as in an electride, count as an atom's unless the density has a maximum there."], "values": {"mean_charges_e": {"La": 1.55, "Cu": -0.46, "Ag": -0.44, "Ga": -0.28}, "charges_of_unlike_sites_e": {"Ga1": -0.22, "Ga2": -0.31}, "mean_basin_volumes_Å3": {"La": 22.2, "Cu": 16.6, "Ag": 20.2, "Ga": 18.5}}, "structure": {"cell": {"a": 4.345, "c": 9.896}, "sites": [["La", "2g", 0, 0.5, 0.2434], ["Cu", "1a", 0, 0, 0], ["Cu", "1b", 0.5, 0.5, 0], ["Cu", "2g", 0, 0.5, 0.6344], ["Ag", "1c", 0.5, 0.5, 0.5], ["Ga", "1d", 0, 0, 0.5], ["Ga", "2g", 0, 0.5, 0.8793]], "relaxed_in": "r²SCAN", "starting_structure": "a calculated one from the Alexandria database"}, "ground_state": {"method": "r²SCAN", "program": "our DFT code", "energy_above_hull_meV_per_atom": 46, "magnetic_order": "none"}, "run_times": {"this_property": ["Our DFT code, r²SCAN single point with Bader charges (10 atoms, 486 k-points): 66 s on 4 vCPUs (AMD EPYC)."]}}